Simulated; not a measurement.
{"formula": "Ba2Cu2ThSe5", "space_group": "C2/m", "property": "Bader charges", "method": {"name": "r²SCAN+rVV10, with Bader's analysis of the density", "program": "our DFT code", "known_error": "In our tests on over 100 crystals, our DFT code's and VASP's mean charges of an element differed by 0.01 e in the median, and by about 0.3 e at most, in perchlorates, where our DFT code's match a calculation with all the electrons."}, "notes": ["Sites are numbered by element in the order of the structure's list, and are given only where an element's atoms differ by 0.05 e or more.", "A Bader charge is not an oxidation state: in a salt it's usually smaller, and in an alloy it also counts how the atoms share the space.", "Our own script averages the atoms' charges, and gives any maximum of the density on a bond between two like atoms of a non-metal or metalloid to those atoms.", "The values leave out spin–orbit coupling.", "The remaining notes are on the crystal's structure and ground state.", "r²SCAN+rVV10 puts Cu's and Ag's filled d levels too high, so such a compound's gap is typically 0.6 to 1.1 eV too narrow, and can close."], "values": {"mean_charges_e": {"Ba": 1.45, "Cu": 0.32, "Th": 2.17, "Se": -1.14}, "charges_of_unlike_sites_e": {"Se1": -1.17, "Se2": -1.1, "Se3": -1.17}, "mean_basin_volumes_Å3": {"Ba": 26.7, "Cu": 14.7, "Th": 21.4, "Se": 31.7}}, "structure": {"cell": {"a": 14.08, "b": 4.255, "c": 9.734, "beta": 115.63}, "sites": [["Ba", "4i", 0.1753, 0, 0.6928], ["Cu", "4i", 0.4482, 0, 0.7084], ["Th", "2a", 0, 0, 0], ["Se", "2d", 0, 0.5, 0.5], ["Se", "4i", 0.149, 0, 0.3165], ["Se", "4i", 0.3807, 0, 0.0652]], "relaxed_in": "r²SCAN+rVV10", "starting_structure": "a calculated one from the Open Quantum Materials Database"}, "ground_state": {"method": "r²SCAN+rVV10", "program": "our DFT code", "energy_above_hull_meV_per_atom": 0, "magnetic_order": "none"}, "run_times": {"this_property": ["Our DFT code, r²SCAN+rVV10 single point with Bader charges (10 atoms, 144 k-points): 41 s on 4 vCPUs (AMD EPYC)."]}}